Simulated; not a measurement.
{"formula": "Pd6Au3Sb", "space_group": "P2_1/m", "property": "plasma frequency and Fermi velocity", "method": {"name": "r²SCAN", "program": "The DFT code and BoltzTraP2 26.3.1", "known_error": "In our tests on 28 metals, its plasma frequencies missed the measured ones by 13% in the median and were mostly too high, most of all in the magnets Fe and FeSn, at 1.7 and 2.6 times the measured."}, "notes": ["The sums over the Fermi surface are at 300 K, without spin–orbit coupling. The plasma frequency is Drude's, unscreened. All electrons are taken to have one mean free path λ, which isn't calculated. Correlations that make electrons heavier are left out."], "caution": "Some of these results are doubtful; see the notes after them.", "values": {"plasma_frequency_eV": 4.0, "rms_fermi_velocity_1e5_m_per_s": 5.24, "resistivity_times_mean_free_path_1e-16_ohm_m2": 17.2, "lowest_plasma_frequency_eV": 3.53, "highest_plasma_frequency_eV": 4.38, "resistivity_times_mean_free_path_along_best_axis_1e-16_ohm_m2": 14.7, "resistivity_times_mean_free_path_along_worst_axis_1e-16_ohm_m2": 21.3}, "structure": {"cell": {"a": 8.744, "b": 4.1, "c": 9.141, "beta": 94.85}, "sites": [["Pd", "2e", 0.0446, 0.25, 0.4012], ["Pd", "2e", 0.2596, 0.25, 0.0025], ["Pd", "2e", 0.3376, 0.25, 0.3099], ["Pd", "2e", 0.453, 0.25, 0.5975], ["Pd", "2e", 0.6268, 0.25, 0.1791], ["Pd", "2e", 0.863, 0.25, 0.7965], ["Au", "2e", 0.1602, 0.25, 0.7014], ["Au", "2e", 0.75, 0.25, 0.4958], ["Au", "2e", 0.945, 0.25, 0.1], ["Sb", "2e", 0.5796, 0.25, 0.8655]], "relaxed_in": "r²SCAN", "starting_structure": "a calculated one from the Alexandria database"}, "ground_state": {"method": "r²SCAN", "program": "dft", "energy_above_hull_meV_per_atom": 14, "magnetic_order": "none"}, "notes_on_the_results": {"notes": ["The plasma frequency is 4.38 eV at 15° from the normal to the bc plane, 4.05 along b and 3.53 at 15° from c, with a root mean square of 4.00. On their own k-mesh, these sums have 0.36 states per eV and atom at the Fermi level.", "The resistivity times λ is 14.7 × 10⁻¹⁶ Ω m² at 8° from the normal to the bc plane, 16.8 along b and 21.3 at 8° from c, with a harmonic mean of 17.2.", "A check of the slopes at some points suggests that the interpolation makes the plasma frequency about 3% too low."]}, "run_times": {"this_property": ["r²SCAN single point with band energies, 37 runs (20 atoms, 150 k-points): from 42 s (bands at 72 k-points) to 3.2 min (bands at 425 k-points) on 16 vCPUs, summing to 60 min.", "BoltzTraP2, band interpolation and Boltzmann transport, 4 runs (20 atoms, 10 bands): from 4 s (186 irreducible k-points) to 10 s (1,277 irreducible k-points) on 4 vCPUs (AMD EPYC), summing to 24 s.", "BoltzTraP2, band interpolation and Boltzmann transport, 2 runs (20 atoms, 10 bands): 32 s (3,482 irreducible k-points) and 4.2 min (10,028 irreducible k-points) on 32 vCPUs.", "Together these used 19 vCPU-hours."]}}